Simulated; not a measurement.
{"formula": "La2MgPt3Zn4", "space_group": "P-4m2", "property": "orbital make-up of the electronic states", "method": {"name": "r²SCAN, with Löwdin's projections of the states", "program": "our DFT code", "known_error": "In our tests on 61 crystals, our DFT code and VASP agreed within 0.05 eV on a centre and 1 point on a share nine times in ten, but another choice of orbitals often changes a share by 10 to 60% of itself, and typically moves a centre by 0.1 eV, or by 0.3 for an early metal's d and 0.7 for a metal's p."}, "notes": ["Our DFT code projects the states on free atoms' orbitals, made orthogonal by Löwdin's method, and our own script averages over energy, so counts and shares are approximate.", "A shell's centre is the mean energy of the middle 80% of its filled states, over all its element's atoms, and its marks are the means around their 10% and 90% points. Its count includes its share of the bonds, so a formally empty shell has one too.", "In our tests against measurement (in arXiv:1505.05245 and arXiv:2007.11150), r²SCAN put the d states of Zn and Cd 1.6 to 3.2 eV too high.", "Energies are from the Fermi level, and states are counted down to −12 eV, or −17 for La 5d and Zn 3d. A shell may have gaps between its marks, so its centre is a mean and needn't be a level. Weight in a distant band can pull a mark far out, and the centre too.", "Densities of states are of both spins, and are converged to about 5%, except beside narrow peaks and in dips. Those at the Fermi level are averaged over about 0.1 eV, so beside a steep edge they take in its tail.", "The d shell of La is wide enough to take in part of the neighbours' states, so its weight in the filled states and at the Fermi level can be too high.", "The f shell of La is empty in the free atom, so its count is mixed in from other states, and its weight in the filled states and at the Fermi level depends much on the projection.", "These states are calculated without spin–orbit coupling, which would split Pt 5d."], "caution": "Some of these results are doubtful; see the notes after them.", "structure": {"cell": {"a": 4.098, "c": 11.738}, "sites": [["La", "2g", 0, 0.5, 0.2643], ["Mg", "1a", 0, 0, 0], ["Pt", "1b", 0.5, 0.5, 0], ["Pt", "2g", 0, 0.5, 0.6377], ["Zn", "1c", 0.5, 0.5, 0.5], ["Zn", "1d", 0, 0, 0.5], ["Zn", "2g", 0, 0.5, 0.8592]], "relaxed_in": "r²SCAN", "starting_structure": "a calculated one from the Alexandria database"}, "values": {"filled_shells": {"La 5d": {"electrons_per_atom": 2.4, "centre_eV": -2.63, "lower_mark_eV": -6.0, "upper_mark_eV": -0.3}, "La 4f": {"electrons_per_atom": 0.2, "centre_eV": -2.12, "lower_mark_eV": -4.7, "upper_mark_eV": -0.2}, "Pt 5d": {"electrons_per_atom": 9.2, "centre_eV": -3.35, "lower_mark_eV": -4.9, "upper_mark_eV": -2.2}, "Zn 3d": {"electrons_per_atom": 10.0, "centre_eV": -7.44, "lower_mark_eV": -7.7, "upper_mark_eV": -7.1}}, "states_at_the_fermi_level_per_eV_per_atom": 0.51, "mean_states_per_eV_per_atom_in_ranges_from_the_fermi_level": {"−1.5 to 0 eV": 0.39, "−0.3 to 0 eV": 0.44, "0 to 0.3 eV": 0.52, "0 to 1.5 eV": 0.6}, "shares_at_the_fermi_level_percent": {"La 5d": 37, "Pt 5d": 12, "La 4f": 4, "Zn 3d": 1, "the rest": 46}, "states_at_the_fermi_level_per_eV_per_atom_of_its_element": {"La 5d": 0.93, "La 4f": 0.11, "Pt 5d": 0.2, "Zn 3d": 0.008}}, "ground_state": {"method": "r²SCAN", "program": "our DFT code", "energy_above_hull_meV_per_atom": 54, "magnetic_order": "none"}, "notes_on_the_results": {"notes": ["Within 1.5 eV of the Fermi level the density of states, per eV and atom and averaged over about 0.1 eV, is highest (0.76) at +0.75 eV. Within 1.5 eV of the Fermi level it is lowest (0.27) at −1.20 eV.", "The rest of the states lies in shells that aren't named, such as most elements' outer s, or in no orbital, as between the atoms. At the Fermi level it is so large that the named shells are a poor description. Most metals' empty p shells aren't projected on, so their neighbours' counts and shares take in part of that weight."]}, "run_times": {"this_property": ["Our DFT code, r²SCAN single point with density of states (10 atoms, 243 k-points, 1,536-point k-mesh for the density of states): 22 s on 16 vCPUs (AMD EPYC)."]}}